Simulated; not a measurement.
{"formula": "Ta2VS6", "space_group": "Cm", "property": "electric field gradients and quadrupole couplings", "method": {"name": "r²SCAN+rVV10", "program": "dft", "known_error": "In our tests on 74 crystals, none a known magnet or with a U, 83 quadrupole couplings lay typically 10% from the measured ones, but small ones can be far off, and in four salts with nearly degenerate d orbitals Fe's Mössbauer splittings were mostly 1.6 to 3 times too large."}, "notes": ["The gradients are for atoms at rest. Vzz is the tensor's principal value of largest size. A coupling is the size of eQVzz/h, for the isotope's tabulated quadrupole moment Q (Stone, IAEA, INDC(NDS)-0833, 2021). A site's number counts its element's sites in the structure's order.", "Spin–orbit coupling is left out, which can move the gradients at and beside Ta. In our tests it moved some heavy elements' by next to nothing, and Bi's in Bi₂Se₃ by over half.", "The remaining notes are on the crystal's structure and ground state.", "Without a U, the gap in r²SCAN+rVV10 of a compound with moments on an open d shell can be several times too narrow.", "r²SCAN+rVV10 can choose the wrong magnetic order, or give one to a crystal that really has none."], "caution": "Some of these results are doubtful; see the notes after them.", "values": {"sites": {"Ta": {"Vzz_1e21_V_per_m2": -22.6, "asymmetry": 0.04, "isotope": "181Ta", "quadrupole_coupling_size_MHz": 1731, "highest_NQR_line_MHz": 371}, "V": {"Vzz_1e21_V_per_m2": -3.73, "asymmetry": 0.03, "Vzz_axis": "at 51° to its shortest bond (to S)", "isotope": "51V", "quadrupole_coupling_size_MHz": 4.69, "highest_NQR_line_MHz": 1.0}, "S1": {"Vzz_1e21_V_per_m2": -4.09, "asymmetry": 0.87, "isotope": "33S", "quadrupole_coupling_size_MHz": 6.86, "highest_NQR_line_MHz": 3.84}, "S2": {"Vzz_1e21_V_per_m2": -4.07, "asymmetry": 0.74, "isotope": "33S", "quadrupole_coupling_size_MHz": 6.83, "highest_NQR_line_MHz": 3.71}, "S3": {"Vzz_1e21_V_per_m2": -4.22, "asymmetry": 0.78, "isotope": "33S", "quadrupole_coupling_size_MHz": 7.08, "highest_NQR_line_MHz": 3.88}, "S4": {"Vzz_1e21_V_per_m2": -4.14, "asymmetry": 0.77, "isotope": "33S", "quadrupole_coupling_size_MHz": 6.94, "highest_NQR_line_MHz": 3.8}}}, "structure": {"cell": {"a": 5.707, "b": 9.878, "c": 6.416, "beta": 107.26}, "sites": [["Ta", "4b", 0, 0.1667, 0], ["V", "2a", 0.5002, 0, 0.0005], ["S", "2a", 0.7457, 0, 0.7504], ["S", "2a", 0.9126, 0, 0.2508], ["S", "4b", 0.2524, 0.1644, 0.7503], ["S", "4b", 0.4193, 0.1645, 0.2506]], "relaxed_in": "r²SCAN+rVV10", "starting_structure": "a calculated one, made by putting other elements into a structure from the Materials Project or the Crystallography Open Database and relaxing it with the learned potential PET-OMat"}, "ground_state": {"method": "r²SCAN+rVV10", "program": "dft", "energy_above_hull_meV_per_atom": 17, "magnetic_order": "antiferromagnetic"}, "notes_on_the_results": {"notes": ["Among the atoms of V, Vzz lies along 2 different directions.", "By Löwdin's projections, V's d orbitals hold 3.78 electrons, and dxy + dx²−y² − (dxz + dyz)/2 − dz² is −0.06, with z along the axis of Vzz. These counts move charge from anions to cations, so they compare only between sites with like neighbours, and to about 0.03 electron. A positive imbalance makes Vzz more positive, but uneven p orbitals, which aren't counted, often outweigh it.", "The gradients are those of the magnetic state, whose order, uneven filling of the orbitals or slight distortion can give a site a gradient or an asymmetry that the structure's symmetry forbids. Where it makes a site's atoms differ, the largest is given. Vzz runs from −4.22 to −3.89 at S3 and from −4.14 to −3.85 at S4. An NQR line leaves out the hyperfine field of that order, which would split it.", "Where the asymmetry is near 1, Vzz's sign and axis say little.", "The remaining notes are on the crystal's structure and ground state.", "The crystal lies 17 meV per atom above another structure of this formula, one from Alexandria in space group C2/m.", "A non-collinear magnetic order, of which none was calculated, is likely to be lower."]}, "run_times": {"this_property": ["r²SCAN+rVV10 single point with electric field gradients (36 atoms, 72 k-points, spin-polarised): 2.2 min on 16 vCPUs (AMD EPYC).", "r²SCAN+rVV10 single point (36 atoms, 72 k-points, spin-polarised): 2.5 min on 16 vCPUs (AMD EPYC).", "Together these used 76 vCPU-minutes."]}}